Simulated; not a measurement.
{"formula": "CuSbF5", "space_group": "C2/c", "property": "electric field gradients and quadrupole couplings", "method": {"name": "r²SCAN+U+rVV10 (U = 3 eV on Cu)", "program": "dft", "known_error": "In our tests on 74 crystals, none a known magnet or with a U, 83 quadrupole couplings lay typically 10% from the measured ones, but small ones can be far off, and in four salts with nearly degenerate d orbitals Fe's Mössbauer splittings were mostly 1.6 to 3 times too large."}, "notes": ["The gradients are for atoms at rest. Vzz is the tensor's principal value of largest size. A coupling is the size of eQVzz/h, for the isotope's tabulated quadrupole moment Q (Stone, IAEA, INDC(NDS)-0833, 2021). A site's number counts its element's sites in the structure's order.", "Spin–orbit coupling is left out, which can move the gradients at and beside Sb. In our tests it moved some heavy elements' by next to nothing, and Bi's in Bi₂Se₃ by over half.", "The gradients are those of the magnetic state, whose order, uneven filling of the orbitals or slight distortion can give a site a gradient or an asymmetry that the structure's symmetry forbids. Where it makes a site's atoms differ, the largest is given. An NQR line leaves out the hyperfine field of that order, which would split it.", "The remaining notes are on the crystal's structure and ground state.", "In our tests on five chlorides and bromides, the gap in r²SCAN with a U was up to 1.5 eV too narrow. We have tested no fluoride, whose gap may be several eV too narrow.", "r²SCAN+U+rVV10 can choose the wrong magnetic order, or give one to a crystal that really has none."], "caution": "The crystal's structure or ground state is in some doubt; see the notes after the results.", "values": {"sites": {"Cu": {"Vzz_1e21_V_per_m2": -21.3, "asymmetry": 0.09, "Vzz_axis": "at 89° to its shortest bond (to F)", "isotope": "63Cu", "quadrupole_coupling_size_MHz": 113, "highest_NQR_line_MHz": 56.8}, "Sb": {"Vzz_1e21_V_per_m2": -30.8, "asymmetry": 0.07, "isotope": "121Sb", "quadrupole_coupling_size_MHz": 404, "highest_NQR_line_MHz": 121}, "F1": {"Vzz_1e21_V_per_m2": 15.4, "asymmetry": 0.2}, "F2": {"Vzz_1e21_V_per_m2": 12.2, "asymmetry": 0.29}, "F3": {"Vzz_1e21_V_per_m2": 12.8, "asymmetry": 0.3}}}, "structure": {"cell": {"a": 7.798, "b": 7.069, "c": 7.483, "beta": 107.49}, "sites": [["Cu", "4a", 0, 0, 0], ["Sb", "4e", 0, 0.4894, 0.25], ["F", "4e", 0, 0.0527, 0.25], ["F", "8f", -0.068, 0.3163, 0.9039], ["F", "8f", 0.2481, -0.0648, 0.5677]], "relaxed_in": "r²SCAN+U+rVV10 (U = 3 eV on Cu)", "starting_structure": "a calculated one from the Alexandria database"}, "ground_state": {"method": "r²SCAN+U+rVV10", "program": "dft", "energy_above_hull_meV_per_atom": 46, "magnetic_order": "antiferromagnetic"}, "notes_on_the_results": {"notes": ["Among the atoms of Cu, Vzz lies along 2 different directions.", "By Löwdin's projections, Cu's d orbitals hold 9.14 electrons, and dxy + dx²−y² − (dxz + dyz)/2 − dz² is −0.78, with z along the axis of Vzz. These counts move charge from anions to cations, so they compare only between sites with like neighbours, and to about 0.03 electron. A positive imbalance makes Vzz more positive, but uneven p orbitals, which aren't counted, often outweigh it.", "The remaining notes are on the crystal's structure and ground state.", "The crystal's relaxation moved far from the starting structure.", "The electrons with a U may settle in several states, and this is the lowest that a search found in this cell."]}, "run_times": {"this_property": ["r²SCAN+U+rVV10 single point with electric field gradients (14 atoms, 192 k-points, spin-polarised): 42 s on 16 vCPUs (AMD EPYC).", "r²SCAN+U+rVV10 single point (14 atoms, 192 k-points, spin-polarised): 43 s on 16 vCPUs (AMD EPYC).", "Together these used 23 vCPU-minutes."]}}